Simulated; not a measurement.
{"formula": "Sn5Te4S", "space_group": "R3m", "property": "effective masses", "method": {"name": "r²SCAN+rVV10 without spin–orbit coupling or phonons, as the bare bands' conductivity masses, averaged over each edge's carriers at 300 K", "program": "The DFT code and BoltzTraP2 26.3.1", "known_error": "Our tests don't cover masses that fail their checks, or that are from a gap under 0.1 eV."}, "caution": "Some of these results are doubtful; see the notes after them.", "structure": {"cell": {"a": 4.398, "c": 53.9}, "sites": [["Sn", "3a", 0, 0, 0], ["Sn", "3a", 0, 0, 0.1944], ["Sn", "3a", 0, 0, 0.3886], ["Sn", "3a", 0, 0, 0.5972], ["Sn", "3a", 0, 0, 0.7915], ["Te", "3a", 0, 0, 0.0882], ["Te", "3a", 0, 0, 0.2967], ["Te", "3a", 0, 0, 0.4911], ["Te", "3a", 0, 0, 0.8939], ["S", "3a", 0, 0, 0.6918]], "relaxed_in": "r²SCAN+rVV10", "starting_structure": "a calculated one, made by putting other elements into a structure from the Materials Project or the Crystallography Open Database and relaxing it with the learned potential PET-OMat"}, "values": {"electron_mass_mₑ": null, "hole_mass_mₑ": null}, "ground_state": {"method": "r²SCAN+rVV10", "program": "dft", "energy_above_hull_meV_per_atom": 29, "magnetic_order": "none"}, "notes_on_the_results": {"notes": ["Carrier masses, by BoltzTraP2 on the DFT code's bands in r²SCAN+rVV10 without spin–orbit coupling, whose gap is 0.10 eV. They are averaged over the carriers in all of a band edge's valleys at 300 K, with one relaxation time. Below, k is in the reciprocal axes of the conventional cell. The figures in these notes are only a guide, and aren't given as values.", "Electrons, whose edge lies at a point near k = (0.48, 0, 0.33): 0.17 mₑ in the ab plane and 0.10 along c, with a harmonic mean of 0.14. Their density-of-states mass, with all bands and valleys, is 0.55 mₑ. At the edge's own wavevector, the next band lies 0.46 eV higher. Among the states within 0.1 eV of the edge, that vertical distance falls to about 0.34 eV.", "Holes, whose edge lies at the zone-boundary point k = (0, 0, 1.5): 0.081 mₑ in the ab plane and 0.071 along c, with a harmonic mean of 0.078. Their density-of-states mass, with all bands and valleys, is 0.21 mₑ. At the edge's own wavevector, the next band lies 0.80 eV lower. Among the states within 0.1 eV of the edge, that vertical distance falls to about 0.57 eV.", "With a gap under 0.1 eV the masses are unsure, since a slight error in the levels could close it, or change a light mass greatly.", "The remaining notes are on the crystal's structure and ground state.", "In r²SCAN+rVV10, a gap as narrow as this crystal's is often half the real one, or less."]}, "run_times": {"this_property": ["r²SCAN+rVV10 single point with band energies, 2 runs (10 atoms, 100 k-points): 10 s (bands at 1 k-point) and 18 s (bands at 28 k-points) on 4 vCPUs (AMD EPYC).", "r²SCAN+rVV10 single point with band energies, 5 runs (10 atoms, 100 k-points): from 23 s (bands at 160 k-points) to 45 s (bands at 320 k-points) on 16 vCPUs (AMD EPYC), summing to 2.7 min.", "BoltzTraP2, band interpolation and Boltzmann transport (10 atoms, 5 bands, 671 irreducible k-points): 14 s on 4 vCPUs (AMD EPYC).", "Together these used 46 vCPU-minutes."]}}